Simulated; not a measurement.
{"material": "amorphous Ti₀.₆Ca₀.₄O₁.₆ on monolayer MoS₂", "family": "amorphous insulators on monolayer channels", "design": {"channel": "MoS2", "host": "Ti", "guest": "Ca", "share": 0.4, "nitrogen": 0}, "what": "one cell of amorphous Ti₀.₆Ca₀.₄O₁.₆", "formula": "Ca16Ti24O64", "method": "Quenched from the melt with the learned potential PET-MAD, which also gave the vibrations, and relaxed with its cell in r²SCAN (our DFT code). The gap with vibrations is from one snapshot, so its difference from the gap at rest is noisy. A gap is at Γ. It passes over one filled level for every 20 anions, and up to as many empty ones that are spread over fewer than ten atoms. The optical permittivity is from r²SCAN in VASP.", "check_against_measurements": {"summary": "This method failed its check, against 20 barriers for holes by photoemission on MoS₂ and WS₂ of one or more layers. A change of insulator was 1.31 eV off (root mean square), where 0.5 was allowed and predicting no change gives 1.28. The values were 1.0 eV off, and the worst, one each of TiO₂ and ZnO, 2.5 eV. Three changes of channel on silica were 0.95 eV off, against 0.57. Six conduction edges by internal photoemission were from 0.4 eV too low to 1.4 eV too high. These figures are from before hydrogen was tethered to the anions in the melt. The channel's gap, which the barrier for electrons subtracts, is unchecked, as are the density, the permittivity and the bonds.", "properties": {}}, "caveats": ["By our own rule, a cell is partly crystallised if its cations' strongest Bragg peak is over half a perfect crystal's. Glassy ones have 0.15 to 0.4 of it, and some lie between.", "The hybrid's gaps of these glasses can miss those of real films by about 2 eV either way. Silica's is 9.9 eV against a measured 8.9 (Afanas'ev and Stesmans, 2000)."], "quench_ps": 14.1, "partly_crystallised": false, "density_g_cm3": 3.072, "optical_permittivity_zz": 3.602, "gap_ev": {"r2scan": 3.58, "hse06": 4.795, "dielectric_dependent_pbe0": 5.834, "dielectric_dependent_pbe0_with_vibrations": 5.653}, "cations": {"Ca": {"anions_around": 6.0, "median_bond_angstrom": 2.377}, "Ti": {"anions_around": 5.083, "median_bond_angstrom": 1.903}}, "largest_force_left_ev_angstrom": 0.044, "structure_from_learned_potential": {"lattice_angstrom": [[11.489, 0.0, 0.0], [0.0, 11.489, 0.0], [0.0, 0.0, 11.489]], "sites_fractional": [["O", 0.9403, 0.0431, 0.4538], ["Ca", 0.1167, 0.7147, 0.3513], ["Ti", 0.9564, 0.1542, 0.3329], ["Ca", 0.0881, 0.9638, 0.1431], ["O", 0.6206, 0.0925, 0.1579], ["O", 0.5206, 0.0591, 0.6536], ["O", 0.1935, 0.7918, 0.1663], ["Ca", 0.2703, 0.7471, 0.6673], ["Ca", 0.1416, 0.6872, 0.0005], ["Ti", 0.4838, 0.3989, 0.6203], ["O", 0.1892, 0.3504, 0.2012], ["O", 0.0459, 0.5176, 0.0266], ["Ca", 0.7389, 0.3141, 0.4947], ["Ti", 0.8857, 0.876, 0.4251], ["O", 0.7067, 0.5746, 0.4208], ["O", 0.7352, 0.1177, 0.556], ["O", 0.0333, 0.8923, 0.3455], ["O", 0.3447, 0.9247, 0.7563], ["Ti", 0.3962, 0.8106, 0.8846], ["O", 0.9075, 0.3045, 0.3633], ["Ti", 0.4261, 0.0582, 0.7839], ["Ca", 0.7637, 0.9464, 0.1543], ["O", 0.3284, 0.3519, 0.596], ["O", 0.4794, 0.0364, 0.3893], ["O", 0.7348, 0.6941, 0.6569], ["Ti", 0.4883, 0.3297, 0.9301], ["O", 0.4673, 0.9816, 0.9429], ["Ti", 0.981, 0.5145, 0.8846], ["O", 0.4412, 0.5228, 0.4909], ["Ca", 0.592, 0.504, 0.2615], ["O", 0.6426, 0.2658, 0.029], ["O", 0.2776, 0.589, 0.1362], ["Ti", 0.105, 0.972, 0.4974], ["O", 0.4882, 0.7283, 0.797], ["O", 0.2892, 0.0918, 0.2204], ["O", 0.6604, 0.3037, 0.2907], ["O", 0.3361, 0.8133, 0.3553], ["Ca", 0.1466, 0.0234, 0.8084], ["O", 0.8199, 0.4689, 0.8916], ["O", 0.0505, 0.3992, 0.8048], ["O", 0.4602, 0.6534, 0.2721], ["Ti", 0.0027, 0.3358, 0.5038], ["Ti", 0.6612, 0.1668, 0.6957], ["O", 0.935, 0.2385, 0.6071], ["Ti", 0.7313, 0.421, 0.0185], ["O", 0.7267, 0.5266, 0.1238], ["Ca", 0.8941, 0.2789, 0.8006], ["O", 0.9477, 0.9301, 0.7812], ["O", 0.5958, 0.5164, 0.6526], ["Ca", 0.3704, 0.1621, 0.5403], ["O", 0.5558, 0.1722, 0.8461], ["O", 0.2586, 0.549, 0.6872], ["Ti", 0.6367, 0.6358, 0.5579], ["O", 0.3331, 0.2565, 0.3727], ["O", 0.4175, 0.7471, 0.0345], ["O", 0.4581, 0.3658, 0.779], ["O", 0.0058, 0.6575, 0.8321], ["O", 0.9697, 0.566, 0.3054], ["O", 0.0606, 0.0521, 0.6294], ["Ca", 0.9302, 0.761, 0.6828], ["O", 0.7982, 0.0981, 0.7638], ["O", 0.2602, 0.6458, 0.4707], ["O", 0.9231, 0.7204, 0.4749], ["O", 0.5478, 0.2784, 0.5523], ["O", 0.3381, 0.3858, 0.9699], ["Ti", 0.3086, 0.4361, 0.1231], ["Ti", 0.4144, 0.6755, 0.4197], ["Ti", 0.2056, 0.222, 0.2986], ["Ti", 0.5925, 0.1001, 0.9945], ["O", 0.2467, 0.0215, 0.4452], ["O", 0.1184, 0.8352, 0.5666], ["Ca", 0.6236, 0.9524, 0.5043], ["Ti", 0.873, 0.5783, 0.4234], ["O", 0.0621, 0.1428, 0.2213], ["Ca", 0.6332, 0.601, 0.8235], ["O", 0.4407, 0.4016, 0.189], ["Ca", 0.2481, 0.3674, 0.7871], ["O", 0.1217, 0.4398, 0.5085], ["O", 0.8386, 0.3181, 0.1017], ["O", 0.9266, 0.925, 0.0398], ["Ca", 0.993, 0.415, 0.1823], ["Ti", 0.8893, 0.0081, 0.9058], ["O", 0.5796, 0.4574, 0.9503], ["Ti", 0.3537, 0.0374, 0.0687], ["O", 0.7152, 0.306, 0.706], ["O", 0.8307, 0.1098, 0.2404], ["O", 0.4065, 0.9189, 0.173], ["O", 0.3071, 0.1549, 0.7598], ["O", 0.4309, 0.1784, 0.0425], ["O", 0.7585, 0.8778, 0.344], ["Ti", 0.3568, 0.9708, 0.3266], ["O", 0.8895, 0.4599, 0.5253], ["O", 0.2523, 0.7546, 0.8614], ["O", 0.225, 0.0044, 0.996], ["Ti", 0.7322, 0.2231, 0.1792], ["Ti", 0.3496, 0.7468, 0.1729], ["Ca", 0.4796, 0.215, 0.2509], ["O", 0.9881, 0.1258, 0.9026], ["O", 0.8313, 0.9104, 0.5776], ["O", 0.098, 0.219, 0.4245], ["Ti", 0.2648, 0.4965, 0.5455], ["O", 0.5274, 0.7516, 0.5102], ["O", 0.7235, 0.0191, 0.9668], ["Ti", 0.8902, 0.0558, 0.6297]]}, "structure_after_r2scan": {"lattice_angstrom": [[11.391, -0.113, 0.137], [-0.113, 11.655, 0.168], [0.137, 0.168, 11.464]], "sites_fractional": [["O", 0.9388, 0.0478, 0.4425], ["Ca", 0.1185, 0.7204, 0.3661], ["Ti", 0.9554, 0.1609, 0.3236], ["Ca", 0.0891, 0.9599, 0.1557], ["O", 0.6176, 0.0978, 0.1531], ["O", 0.5165, 0.0553, 0.6507], ["O", 0.1938, 0.7864, 0.1754], ["Ca", 0.2132, 0.7139, 0.6994], ["Ca", 0.1456, 0.6859, 0.0135], ["Ti", 0.4817, 0.3968, 0.6234], ["O", 0.1886, 0.3567, 0.1981], ["O", 0.0415, 0.5244, 0.0126], ["Ca", 0.7369, 0.3208, 0.4816], ["Ti", 0.8833, 0.8785, 0.4293], ["O", 0.7042, 0.571, 0.4164], ["O", 0.7313, 0.1271, 0.542], ["O", 0.0395, 0.8954, 0.3553], ["O", 0.34, 0.9177, 0.7748], ["Ti", 0.4109, 0.8057, 0.8897], ["O", 0.9113, 0.3127, 0.3517], ["Ti", 0.4235, 0.0517, 0.7845], ["Ca", 0.7489, 0.9501, 0.1649], ["O", 0.3275, 0.3464, 0.5944], ["O", 0.4801, 0.039, 0.3891], ["O", 0.7396, 0.6862, 0.6467], ["Ti", 0.4888, 0.3269, 0.9323], ["O", 0.4677, 0.9843, 0.9484], ["Ti", 0.9902, 0.514, 0.8664], ["O", 0.4385, 0.5261, 0.4943], ["Ca", 0.587, 0.5107, 0.2571], ["O", 0.6485, 0.2658, 0.0173], ["O", 0.2836, 0.5916, 0.1293], ["Ti", 0.1003, 0.9727, 0.5017], ["O", 0.5234, 0.7434, 0.8124], ["O", 0.2924, 0.0956, 0.2229], ["O", 0.6597, 0.3078, 0.2811], ["O", 0.334, 0.817, 0.3649], ["Ca", 0.141, 0.0173, 0.8103], ["O", 0.824, 0.4833, 0.8813], ["O", 0.0499, 0.3869, 0.8072], ["O", 0.4526, 0.6555, 0.2814], ["Ti", 0.0042, 0.3415, 0.4913], ["Ti", 0.6576, 0.1706, 0.6902], ["O", 0.934, 0.2433, 0.5989], ["Ti", 0.7338, 0.4264, 0.0104], ["O", 0.7236, 0.5293, 0.1143], ["Ca", 0.8946, 0.2673, 0.8028], ["O", 0.9624, 0.8958, 0.8272], ["O", 0.5893, 0.517, 0.6567], ["Ca", 0.3725, 0.163, 0.5391], ["O", 0.5589, 0.1658, 0.8392], ["O", 0.2555, 0.5273, 0.6956], ["Ti", 0.6349, 0.6319, 0.5543], ["O", 0.3341, 0.2586, 0.3691], ["O", 0.4372, 0.7575, 0.047], ["O", 0.4562, 0.3545, 0.7792], ["O", 0.0343, 0.6459, 0.7905], ["O", 0.9687, 0.5755, 0.3004], ["O", 0.0441, 0.0485, 0.6327], ["Ca", 0.9238, 0.7718, 0.685], ["O", 0.7962, 0.0915, 0.7487], ["O", 0.2566, 0.6501, 0.4921], ["O", 0.9213, 0.7235, 0.4739], ["O", 0.5505, 0.2793, 0.5579], ["O", 0.3375, 0.3845, 0.9685], ["Ti", 0.3112, 0.4412, 0.1174], ["Ti", 0.4093, 0.6835, 0.4312], ["Ti", 0.2068, 0.2267, 0.2938], ["Ti", 0.5947, 0.0984, 0.9888], ["O", 0.2457, 0.0244, 0.4526], ["O", 0.1082, 0.8384, 0.577], ["Ca", 0.6195, 0.952, 0.5077], ["Ti", 0.8714, 0.5836, 0.421], ["O", 0.0664, 0.1435, 0.2168], ["Ca", 0.6473, 0.6009, 0.8193], ["O", 0.4441, 0.4035, 0.1803], ["Ca", 0.247, 0.3479, 0.7902], ["O", 0.1252, 0.4437, 0.4955], ["O", 0.8419, 0.3261, 0.0917], ["O", 0.9201, 0.9312, 0.0678], ["Ca", 0.9917, 0.4266, 0.1773], ["Ti", 0.8918, 0.9931, 0.9218], ["O", 0.5817, 0.4549, 0.9425], ["Ti", 0.3524, 0.0388, 0.0697], ["O", 0.7204, 0.3041, 0.7045], ["O", 0.8268, 0.1183, 0.2369], ["O", 0.3997, 0.9227, 0.1778], ["O", 0.3043, 0.1451, 0.7561], ["O", 0.4323, 0.1814, 0.0368], ["O", 0.7544, 0.8806, 0.3512], ["Ti", 0.3548, 0.9741, 0.3319], ["O", 0.8899, 0.4607, 0.5168], ["O", 0.277, 0.7232, 0.8781], ["O", 0.2223, 0.0036, 0.0014], ["Ti", 0.7319, 0.2283, 0.1702], ["Ti", 0.3539, 0.7489, 0.1785], ["Ca", 0.4787, 0.2172, 0.244], ["O", 0.9856, 0.1159, 0.8992], ["O", 0.8304, 0.9168, 0.5786], ["O", 0.0965, 0.2237, 0.4183], ["Ti", 0.267, 0.4932, 0.5493], ["O", 0.5332, 0.7512, 0.5102], ["O", 0.7226, 0.0132, 0.9664], ["Ti", 0.8796, 0.0768, 0.6089]]}, "run_times": ["r²SCAN and HSE06 on the channel in our DFT code, 2 runs (3 to 12 atoms): 8 to 30 s each on 16 vCPUs (AMD EPYC, Intel Xeon).", "melt, quench and vibrations of the glass with PET-MAD, 6 runs (104 atoms): 1,650 to 1,858 s each on 4 vCPUs (AMD EPYC).", "r²SCAN relaxation of the glass in our DFT code, 6 runs (104 atoms): 216 to 1,390 s each on 16 vCPUs (AMD EPYC, Intel Xeon).", "levels of the glass in our DFT code, once with HSE06 and twice with dielectric-dependent PBE0, 6 runs (104 atoms): 281 to 527 s each on 16 vCPUs (AMD EPYC, Intel Xeon).", "melt and quench of the film with PET-MAD, 16 runs (129 atoms): 1,978 to 2,831 s each on 4 vCPUs (AMD EPYC).", "relaxation of the sheet on the film with PET-MAD and D3, 16 runs (165 atoms): 422 to 698 s each on 4 vCPUs (AMD EPYC).", "r²SCAN+rVV10 relaxation of the stack in our DFT code, 15 runs (165 atoms): 76 to 164 s each on 16 vCPUs (AMD EPYC, Intel Xeon).", "r²SCAN+rVV10 relaxation of the stack in our DFT code, with no result as it stopped with an error, 2 runs: 243 to 334 s each on 16 vCPUs (AMD EPYC)."]}